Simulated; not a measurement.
{"formula": "Sr3CoRuO6", "space_group": "C2/c", "property": "Mössbauer parameters", "of": {"nucleus": "99Ru"}, "method": {"name": "r²SCAN", "program": "dft", "known_error": "In our tests its isomer shifts missed 11 measured ones by 0.06 mm/s on average, of a range of 1.9."}, "notes": ["The parameters are for atoms at rest. Velocities are for the γ ray of 89.4 keV. They are calculated without the U, on the structure and in the magnetic order that r²SCAN+U gave. The coupling is eQVzz, for the excited level's tabulated quadrupole moment Q of +231 mb (Stone, IAEA, INDC(NDS)-0833, 2021).", "The hyperfine field rests on the calculated magnetic order, leaves out its orbital and dipolar parts, which can be as large, and isn't given as a value. In our tests on two oxides, with parallel spins, it was 0.9 and 2.9 times the measured one.", "The isomer shift is against Ru metal, from the density at the nucleus by a straight line that is fitted to the measured shifts of 11 sites. Four of those are complex ions, which we calculated in salts of our own choice. We haven't compared this nucleus's calculated couplings with measured ones.", "The gradients are those of the magnetic state, whose order, uneven filling of the orbitals or slight distortion can give a site a gradient or an asymmetry that the structure's symmetry forbids.", "The gradient at Ru depends on how its open d shell is filled, which spin–orbit coupling, left out here, can change. In our tests on four salts of Fe with nearly degenerate d orbitals, the splittings were mostly 1.6 to 3 times too large.", "The remaining notes are on the crystal's structure and ground state.", "r²SCAN+U can choose the wrong magnetic order, or give one to a crystal that really has none.", "With a U, an order of the d orbitals can distort a crystal far more than it really does."], "caution": "The crystal's structure or ground state is in some doubt; see the notes after the results.", "values": {"sites": {"Ru": {"isomer_shift_mm_per_s": -0.22, "quadrupole_coupling_mm_per_s": 0.83, "Vzz_1e21_V_per_m2": 10.8, "asymmetry": 0.54, "contact_hyperfine_field_T": null}}}, "structure": {"cell": {"a": 9.116, "b": 9.638, "c": 6.794, "beta": 92.68}, "sites": [["Sr", "4e", 0, 0.1148, 0.25], ["Sr", "8f", 0.1832, 0.4323, 0.3897], ["Co", "4e", 0, 0.7637, 0.25], ["Ru", "4c", 0.25, 0.25, 0], ["O", "8f", 0.0695, 0.3484, 0.0544], ["O", "8f", 0.1224, 0.0868, 0.9082], ["O", "8f", 0.2145, 0.3141, 0.7142]], "relaxed_in": "r²SCAN+U (U = 2.3 eV on Co)", "starting_structure": "a calculated one from the Materials Project"}, "ground_state": {"method": "r²SCAN+U", "program": "dft", "energy_above_hull_meV_per_atom": 0, "magnetic_order": "antiferromagnetic"}, "notes_on_the_results": {"notes": ["At Ru the calculation gives a contact hyperfine field of size 35.6 T.", "By Löwdin's projections, Ru's d orbitals hold 6.29 electrons, and dxy + dx²−y² − (dxz + dyz)/2 − dz² is +0.55, with z along the axis of Vzz. These counts move charge from anions to cations, so they compare only between sites with like neighbours, and to about 0.03 electron. A positive imbalance makes Vzz more positive, but uneven p orbitals, which aren't counted, often outweigh it.", "The remaining notes are on the crystal's structure and ground state.", "The crystal's relaxation began in space group R-3c with 22 atoms in the primitive cell, and didn't keep that symmetry.", "The electrons with a U may settle in several states, and this is the lowest that a search found in this cell.", "The crystal has moments on Ru, which has no U, and in our tests on such compounds the gap in r²SCAN+U was typically a third of HSE06's.", "The ground state leaves out spin–orbit coupling, which is strong on Ru, and can change or remove the moments, and with them the order and any gap."]}, "run_times": {"this_property": ["r²SCAN single point, 3 runs (44 atoms, spin-polarised): from 36 s (16 k-points) to 2.9 min (64 k-points) on 16 vCPUs (AMD EPYC), summing to 5.2 min.", "r²SCAN single point with electric field gradients (44 atoms, 64 k-points, spin-polarised): 2.0 min on 16 vCPUs (AMD EPYC).", "Together these used 1.9 vCPU-hours."]}}